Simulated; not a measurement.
{"formula": "YTeI", "space_group": "Pmmn", "property": "band gap under pressure", "method": {"name": "r²SCAN+rVV10, from cells of slightly less and more volume with the shape and atoms relaxed, at 0 K", "program": "dft", "known_error": "In our tests of r²SCAN on nine mostly stiff crystals without moments, the gap's dE/d ln V was on average 1.0 eV from the measured one and its dE/dP 7 meV per GPa, though a soft crystal's error per GPa can be many times that."}, "notes": ["Its molecules, chains or layers are only weakly bound to one another, so the modulus, and any slope per GPa, is rough.", "The slopes leave out spin–orbit coupling, which can change them.", "The remaining notes are on the crystal's structure and ground state.", "The gap in r²SCAN+rVV10 is typically 20 to 30% too narrow, by our tests.", "With spin–orbit coupling a gap in r²SCAN+rVV10 is usually too narrow, so it needn't be nearer the real one than the gap without."], "caution": "The crystal's structure or ground state is in some doubt; see the notes after the results.", "structure": {"origin_choice": 2, "cell": {"a": 4.325, "b": 6.1, "c": 8.654}, "sites": [["Y", "2a", 0.25, 0.25, 0.1348], ["Te", "2b", 0.25, 0.75, 0.118], ["I", "2b", 0.25, 0.75, 0.6193]], "relaxed_in": "r²SCAN+rVV10", "starting_structure": "a calculated one, made by putting other elements into a structure from the Materials Project or the Crystallography Open Database and relaxing it with the learned potential PET-OMat"}, "values": {"gap_slope_with_pressure_meV_per_GPa": -143, "gap_slope_with_log_volume_eV": 2.61, "least_direct_gap_slope_with_log_volume_eV": 2.15, "hydrostatic_bulk_modulus_GPa": 18.2}, "ground_state": {"method": "r²SCAN+rVV10", "program": "dft", "energy_above_hull_meV_per_atom": 4, "band_gap_eV": 1.67, "band_gap_with_spin_orbit_eV": 1.44, "magnetic_order": "none"}, "notes_on_the_results": {"notes": ["With 2% less and more volume (steps of 0.02 in ln V), and the shape and atoms relaxed, the pressure changes by +0.41 and −0.32 GPa, which is a bulk modulus of 18.2 GPa. Each 1% of volume changes a by 0.21%, b by 0.11% and c by 0.68%.", "The r²SCAN+rVV10 gap changes by −53 meV when squeezed and by +52 meV when stretched, so dE/d ln V is 2.61 eV and dE/dP is −143.5 meV per GPa.", "The least direct gap changes by −42 meV when squeezed and by +44 meV when stretched, so its dE/d ln V is 2.15 eV and its dE/dP is −118.0 meV per GPa.", "The remaining notes are on the crystal's structure and ground state.", "The crystal's relaxation moved far from the starting structure."]}, "run_times": {"this_property": ["r²SCAN+rVV10 relaxation in a fixed cell, 8 runs (6 atoms, 180 k-points): from 5 s (1 step) to 17 s (4 steps) on 16 vCPUs (Intel Xeon), summing to 94 s.", "r²SCAN+rVV10 single point with band energies, 3 runs (6 atoms, 54 k-points, bands at 54 k-points): 11 to 12 s each on 4 vCPUs (Intel Xeon), summing to 34 s.", "Together these used 27 vCPU-minutes."]}}